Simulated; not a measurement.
{"formula": "Y3Ag2Au", "space_group": "P-3m1", "property": "plasma frequency and Fermi velocity", "method": {"name": "r²SCAN", "program": "The DFT code and BoltzTraP2 26.3.1", "known_error": "In our tests on 28 metals, its plasma frequencies missed the measured ones by 13% in the median and were mostly too high, most of all in the magnets Fe and FeSn, at 1.7 and 2.6 times the measured."}, "notes": ["BoltzTraP2 interpolated the bands from 1117 irreducible k-points. The sums over the Fermi surface are at 300 K, without spin–orbit coupling. The plasma frequency is Drude's, unscreened. All electrons are taken to have one mean free path λ, which isn't calculated. Correlations that make electrons heavier are left out."], "structure": {"cell": {"a": 5.1, "c": 6.257}, "sites": [["Y", "1a", 0, 0, 0], ["Y", "2d", "1/3", "2/3", 0.3421], ["Ag", "2d", "1/3", "2/3", 0.8491], ["Au", "1b", 0, 0, 0.5]], "relaxed_in": "r²SCAN", "starting_structure": "a calculated one from the Alexandria database"}, "values": {"plasma_frequency_eV": 4.64, "rms_fermi_velocity_1e5_m_per_s": 5.91, "resistivity_times_mean_free_path_1e-16_ohm_m2": 13.8, "lowest_plasma_frequency_eV": 4.54, "highest_plasma_frequency_eV": 4.7, "resistivity_times_mean_free_path_along_best_axis_1e-16_ohm_m2": 13.6, "resistivity_times_mean_free_path_along_worst_axis_1e-16_ohm_m2": 14.3}, "ground_state": {"method": "r²SCAN", "program": "dft", "energy_above_hull_meV_per_atom": 4, "magnetic_order": "none"}, "notes_on_the_results": {"notes": ["The plasma frequency is 4.70 eV in the ab plane and 4.54 along c, with a root mean square of 4.64. On their own k-mesh, these sums have 0.56 states per eV and atom at the Fermi level.", "The resistivity times λ is 13.6 × 10⁻¹⁶ Ω m² in the ab plane and 14.3 along c, with a harmonic mean of 13.8."]}, "run_times": {"this_property": ["r²SCAN single point with band energies, 2 runs (6 atoms, 448 k-points): 11 s (bands at 62 k-points) and 18 s (bands at 181 k-points) on 4 vCPUs (AMD EPYC).", "r²SCAN single point with band energies, 5 runs (6 atoms, 448 k-points): from 8 s (bands at 320 k-points) to 16 s (bands at 1,117 k-points) on 16 vCPUs (AMD EPYC), summing to 49 s.", "BoltzTraP2, band interpolation and Boltzmann transport, 4 runs (6 atoms, 6 bands): from 6 s (62 irreducible k-points) to 13 s (1,117 irreducible k-points) on 4 vCPUs (AMD EPYC), summing to 33 s.", "Together these used 17 vCPU-minutes."]}}